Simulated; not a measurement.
{"title": "the dangling bond of (*Si)₂(*SiCl)Si• taking Cl from HCl, on Si(100)-(2×1), with one Cl on each dimer atom", "sort": "a dangling bond's halogenation", "process": "chemical etching, by neutral molecules or atoms in a vacuum, with no ions, light or solvent", "equation": "(*Si)₂(*SiCl)Si• + HCl(g) → (*Si)₂(*SiCl)SiCl + H(g)", "notation": "A star marks an atom that is bound to the rest of the solid, a dot a dangling bond, and (g) one molecule or atom in the gas.", "surface": "Si(100)-(2×1), with one Cl on each dimer atom. On the reacting Si atom, Cl was taken off, which leaves a dangling bond.", "molecules": ["HCl, hydrogen chloride"], "series": [{"series": "A dangling bond takes a halogen from a molecule (the surface: Si(100)-(2×1), with one Cl on each dimer atom; the site: 1; the atom's end groups: none; the atom's bonds to the solid: 3)", "what_changes": "the etchant", "here": "HCl"}, {"series": "A dangling bond takes a halogen from a molecule (the etchant: HCl; the atom's end groups: none; the atom's bonds to the solid: 3)", "what_changes": "the surface and its site", "here": "Si(100)-(2×1), with one Cl on each dimer atom; site 1; (*Si)₂(*SiCl)Si"}, {"series": "A dangling bond takes a halogen from a molecule (the etchant: HX; the surface: Si(100)-(2×1), with one X on each dimer atom; the site: 1; the atom's end groups: none; the atom's bonds to the solid: 3)", "what_changes": "the halogen X", "here": "Cl"}], "method": {"slab": "The slab was cut from the bulk crystal, with 7 atomic layers and an H-capped back. The lowest 2 layers and their H are held. For this record DFT relaxed all but the 32 held atoms of the slab's 79 (Si₅₆H₁₆Cl₇), in a periodic cell of 10.87 by 10.87 Å at 90° (1.18 nm²) that is 22.5 Å high. The cell's sides and the held atoms' places were set beforehand, with our DFT code, another plane-wave PAW code.", "dft": "Plane-wave PAW DFT in VASP 6.6.1, with a cutoff of 500 eV, a 2×2 mesh of k-points shifted from Γ by 0.5 and 0.5 of a step, Gaussian smearing of 0.01 eV and a dipole correction. Each gas is one molecule in a box, at the same cutoff. The PAW datasets are VASP's Cl_h, H_GW and Si, whose projectors are applied in real space on slabs. Structures were converged on r²SCAN+rVV10's own forces, to 0.03 eV/Å unless a doubt says otherwise, by our optimiser, in which a learned potential only chooses the next point. Each energy is then a single point from a fresh start, with its total moment held at a whole number. Where a closed shell on a slab had orbitals that polarise easily, or a narrow gap, a start with opposed moments was tried too, and a triplet if that won, if the gap was narrow or, in r²SCAN+rVV10, if one atom had filled and empty levels close together. A molecule with a small gap was tried at other total moments. Other methods began from r²SCAN+rVV10's moments, and on a slab kept an open shell's total. The lowest state is given, and that search can miss a lower one. The values in HSE06-D3(BJ), rev-vdW-DF2 and RPBE are such single points on r²SCAN+rVV10's structures, and not those methods' own minima or saddles. RPBE has no dispersion term, so can put a state that dispersion binds, as it does a large adsorbed molecule, far too high. Short launches in RPBE start each run, seed its spins, and print the charges of r²SCAN+rVV10's orbitals, which they then hold still. Their energies and forces, of which VASP can warn, aren't used. HSE06's exact exchange is on VASP's coarser grid (PRECFOCK = Fast), which by an estimate puts about 1% of such cases off by 0.02 to 0.05 eV, or over 10% of a small value.", "search": "Paths were searched with the potential PET-MAD (PET-MAD-S 1.6, learned from r²SCAN without spin), with D3(BJ) added. From 1 choice of reacting atoms it relaxed 240 poses with the bonds half made, tried to climb from 8 of them to saddles, and drove the bonds from 78 other starts, and found 0 paths. A path, or another reaction altogether, may exist. Beside those counts, a second search from 23 new starts, with another learned potential, offered DFT no further path. The lowest product was also sought by a second search, from new starts.", "zero_point_terms": "They are harmonic, from the vibrations of 6 atoms at and around the reacting bonds, with all the others held. DFT's are from central differences of 0.03 Å, which soften the turning of an X–H, so that a free H₂'s or HF's reads up to about 200i cm⁻¹. "}, "known_errors": ["For five abstractions of H from silanes and germane by H or Br atoms in the gas, whose measured activation energies are 0.03 to 0.22 eV, r²SCAN+rVV10 and HSE06-D3(BJ) gave no barrier, and CCSD(T) on r²SCAN+rVV10's paths was 67% too low, so all missed our mark. These checks, and any counts of repeated searches, are from calculations in our DFT code, another code. The quickest 26 of 28 steps that were searched afresh in both codes had the same sort of outcome, though in one a search found only a part of the path. Their r²SCAN+rVV10 barriers and other energies differed by a mean 0.018 eV (under 2%), and by at most 0.05 eV but for two reaction energies (0.13 and 0.28 eV), whose searches probably found different products. The other 2 weren't compared.", "In a random 44 steps with a whole barrier, a harder search from another seed moved that by a mean 0.04 eV (3%), and lowered no highest saddle by over 0.05 eV, but in two it found only a barrier 0.3 or 0.5 eV (5 or 48%) higher. Of eight with a partial or stray path, it lowered one by 1.05 eV (75% of those barriers' mean). Of 11 with no barrier, it gave a saddle in one. ", "Energies are electronic ones, extrapolated to no smearing, with no zero-point, thermal or entropy terms and no spin–orbit coupling. They hold for this slab and coverage, and the slab's size wasn't varied for this case."], "doubts": ["Semilocal DFT spreads an unpaired electron too widely, which usually lowers a radical's barriers, and can remove them."], "reacting_bonds": {"mechanism_searched": "The reacting Si atom takes Cl from the molecule, whose rest leaves as a radical. Its taking H instead wasn't searched, and may be easier.", "where_the_product's_search_began": "directly", "bonds_to_form": ["Si49–Cl80"], "bonds_to_break": ["Cl80–H81"]}, "outcome": "No path for this step was found, so the barrier is unknown. The search ended thus: “The search with the potential found no path.” The product is the lowest that a separate search with the potential found, relaxed by DFT.", "values": [{"quantity": "barrier", "definition": "No path was found.", "eV": null}, {"quantity": "reaction energy", "definition": "The energy of the products apart less that of the reactants apart. It's negative where the step releases energy.", "eV": {"r²SCAN+rVV10": 0.36, "HSE06-D3(BJ)": 0.33, "rev-vdW-DF2": 0.47, "RPBE": 0.72}, "agreement": "The slab's 3 methods with dispersion agree on the sign, and span 0.14 eV, or 39% of r²SCAN+rVV10's value. RPBE, without dispersion, has the same sign as r²SCAN+rVV10.", "zero_point_term_to_add_eV": {"r²SCAN+rVV10": -0.14}}], "states": {"about": "All of these are r²SCAN+rVV10's, unless a key names another method. An atom's number is its place in the cell, and a bonded neighbour is any atom within about 1.3 times the sum of the covalent radii, which at a saddle can be a mere contact. Stiff vibrations are the harmonic ones above 1300 cm⁻¹, of the atoms around the reacting bonds alone. An atom's moment is that within its Voronoi cell. A slab's gap and edges are those of the whole thin slab at its k-points, surface states and underside included, so they aren't the material's own. Those points omit Γ, so they can overstate even the slab's gap, and serve only to compare states. Where a molecule has no bound empty level, its LUMO is a state of its box. The dipole is the whole cell's, and is positive where its positive end is on top. Bader's charges are left out where their basins were doubtful, and on a slab with covalent bonds between like atoms, where their signs can mislead. Hirshfeld's are on another scale, and are usually several times smaller. ", "in_order": [{"state": "the surface before the step", "is": "a minimum", "bonded_neighbours_Å": {"Si49": "Si41 2.34, Si48 2.34, Si52 2.40"}, "hirshfeld_charges_e": {"Si49": 0.04}, "moments_muB": {"cell": 1.0, "Si49": 0.67}, "gap_eV": {"r²SCAN+rVV10": 1.12, "HSE06-D3(BJ)": 1.48}, "band_edges_from_the_vacuum_eV": {"r²SCAN+rVV10": {"highest_filled": -6.04, "lowest_empty": -4.92}, "HSE06-D3(BJ)": {"highest_filled": -6.25, "lowest_empty": -4.78}}, "dipole_e_Å": -0.6}, {"state": "the arriving gas", "is": "a molecule of HCl", "lengths_Å": {"Cl80–H81": 1.28}, "stiff_vibrations_per_cm": [2979], "bonded_neighbours_Å": {"Cl80": "H81 1.28", "H81": "Cl80 1.28"}, "hirshfeld_charges_e": {"Cl80": -0.11, "H81": 0.11}, "homo_lumo_gap_eV": {"r²SCAN+rVV10": 7.79, "HSE06-D3(BJ)": 8.3}}, {"state": "the surface after the step", "is": "a minimum", "lengths_Å": {"Si49–Cl80": 2.06}, "bonded_neighbours_Å": {"Si49": "Cl80 2.06, Si41 2.35, Si48 2.35, Si52 2.42", "Cl80": "Si49 2.06"}, "hirshfeld_charges_e": {"Si49": 0.1, "Cl80": -0.09}, "gap_eV": {"r²SCAN+rVV10": 1.51, "HSE06-D3(BJ)": 1.95}, "band_edges_from_the_vacuum_eV": {"r²SCAN+rVV10": {"highest_filled": -6.21, "lowest_empty": -4.7}, "HSE06-D3(BJ)": {"highest_filled": -6.54, "lowest_empty": -4.58}}, "dipole_e_Å": -0.65}, {"state": "the leaving gas", "is": "an atom of H", "bonded_neighbours_Å": {"H81": "none"}, "hirshfeld_charges_e": {"H81": 0.0}, "moments_muB": {"molecule": 1.0, "H81": 1.0}}]}, "structures": {"about": "Positions in Å of the reacting groups and the atoms that hold them, with the vacuum along +z. The minima and saddles are r²SCAN+rVV10's. The slab is periodic in its plane, so two bonded atoms may be printed a cell apart.", "the surface before the step": "Si41 4.14 6.73 13.71; Si48 1.42 4.01 13.72; Si49 3.23 4.92 14.89; Si52 4.93 3.22 14.93", "the surface after the step": "Si41 4.14 6.73 13.72; Si48 1.42 4.01 13.72; Si49 3.22 4.93 14.93; Si52 4.93 3.22 14.93; Cl80 2.73 5.43 16.87"}, "run_times": ["r²SCAN+rVV10 relaxation in VASP, with the learned potential PET-MAD choosing the steps (79 atoms): 850 s on 16 vCPUs (AMD EPYC).", "r²SCAN+rVV10 single point in VASP, after a rough start in RPBE, 4 runs (79 to 80 atoms): 386 to 732 s each on 32 vCPUs (AMD EPYC, Intel Xeon).", "search for the step's paths with the learned potential PET-MAD and D3(BJ), 2 runs (81 atoms): 1,904 to 2,184 s each on 16 vCPUs (AMD EPYC).", "starts for a second search with the learned potential PET-MAD and D3(BJ), 2 runs (81 atoms): 131 to 241 s each on 8 vCPUs (AMD EPYC, Intel Xeon).", "searches for saddles and their ends with a learned potential, and not DFT, 2 runs (81 atoms): 23 to 104 s each on one shared H100.", "search for the lowest product with the learned potential PET-MAD and D3(BJ) (81 atoms): 111 s on 16 vCPUs (AMD EPYC).", "r²SCAN+rVV10 relaxation in VASP, with the learned potential PET-MAD choosing the steps, 3 runs (79 to 80 atoms): 372 to 748 s each on 32 vCPUs (AMD EPYC, Intel Xeon).", "r²SCAN+rVV10 relaxation of a molecule in VASP, with the learned potential PET-MAD choosing the steps, 2 runs (1 to 2 atoms): 57 to 103 s each on 8 vCPUs (AMD EPYC).", "r²SCAN+rVV10 single point of a molecule in VASP, after a rough start in RPBE, 2 runs (1 to 2 atoms): 91 to 146 s each on 8 vCPUs (AMD EPYC).", "first guesses at the step's saddles with the learned potential PET-MAD and D3(BJ) (81 atoms): 257 s on 16 vCPUs (AMD EPYC).", "relaxations with a learned potential, and not DFT (80 atoms): 10 s on one shared H100.", "checks of the proposed structures with the learned potential PET-MAD and D3(BJ) (81 atoms): 15 s on 8 vCPUs (Intel Xeon).", "rev-vdW-DF2 single point of a molecule in VASP, after a rough start in RPBE, 2 runs (1 to 2 atoms): 48 to 72 s each on 8 vCPUs (AMD EPYC).", "RPBE single point of a molecule in VASP, after a rough start in RPBE, 2 runs (1 to 2 atoms): 26 to 32 s each on 8 vCPUs (AMD EPYC, Intel Xeon).", "HSE06-D3(BJ) single point of a molecule in VASP, after a rough start in RPBE, 2 runs (1 to 2 atoms): 37 to 55 s each on 8 vCPUs (AMD EPYC).", "rev-vdW-DF2 single point in VASP, after a rough start in RPBE, 2 runs (79 to 80 atoms): 259 to 430 s each on 16 vCPUs (AMD EPYC).", "RPBE single point in VASP, after a rough start in RPBE, 2 runs (79 to 80 atoms): 139 to 271 s each on 16 vCPUs (Intel Xeon).", "HSE06-D3(BJ) single point in VASP, after a rough start in RPBE, 2 runs (79 to 80 atoms): 1,175 to 1,654 s each on 32 vCPUs (Intel Xeon).", "r²SCAN+rVV10 force constants by finite differences in VASP, 2 runs (79 to 80 atoms): 1,506 to 2,963 s each on 32 vCPUs (AMD EPYC, Intel Xeon).", "r²SCAN+rVV10 force constants by finite differences in VASP, 2 runs (1 to 2 atoms): 307 to 359 s each on 8 vCPUs (AMD EPYC)."]}